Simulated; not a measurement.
{"formula": "ZnBe3O4", "space_group": "I-42m", "property": "Pockels effect", "method": {"name": "r²SCAN perturbation theory for χ⁽²⁾, the Raman tensors, the Born charges and the vibrations at Γ, in a clamped cell at 0 K and at low optical frequency", "program": "The DFT code, with our own scripts for combining those by Veithen, Gonze and Ghosez's formula", "known_error": "In our tests on ten bulk crystals with gaps over 1.5 eV in r²SCAN, a main entry was typically 16% from the measured one and 0.6 to 1.3 times it, but three or four times off against films of AlN and GaN, and other entries were rougher."}, "notes": ["r is in Voigt's notation, with x, y and z along a, b and c. Symmetry gives the entries that aren't listed, and all change sign in the inverted crystal.", "Each largest value is over all polarisations of the light and directions of the field. The field's sense, which isn't given, is the one that makes r positive, and its parts' signs follow that.", "A field E changes the refractive index n by −n³rE/2.", "r²SCAN can make the gap of an oxide of Zn far too narrow and the electrons' response too large, as in our tests it made ZnO's d₃₃ three times what Zu et al. (arXiv:2304.14532) measured.", "The remaining notes are on the crystal's structure and ground state.", "The gap in r²SCAN is typically 20 to 30% too narrow, by our tests."], "structure": {"cell": {"a": 4.021, "c": 7.839}, "sites": [["Zn", "2a", 0, 0, 0], ["Be", "2b", 0, 0, 0.5], ["Be", "4d", 0, 0.5, 0.25], ["O", "8i", 0.2209, 0.2209, 0.3631]], "relaxed_in": "r²SCAN", "starting_structure": "a calculated one from the Materials Project"}, "values": {"largest_r_pm_per_V": 1.01, "largest_n3r_pm_per_V": 5.93, "largest_n3r_over_the_permittivity_along_the_field_pm_per_V": 0.74, "of_the_largest_r": {"light_polarised": "at θ = 54° from z and φ = 45° from x", "field": "at θ = 57° from z and φ = 45° from x", "electrons_part_pm_per_V": 0.07, "ions_part_pm_per_V": 0.94, "clamped_permittivity_along_the_field": 7.98, "vibrations_that_give_most": [{"frequency_cm-1": 588, "part_pm_per_V": 0.36, "kinetic_energy": "73% on Be and 26% on O"}, {"frequency_cm-1": 646, "part_pm_per_V": 0.26, "kinetic_energy": "52% on Be and 47% on O"}, {"frequency_cm-1": 734, "part_pm_per_V": 0.1, "kinetic_energy": "90% on Be"}]}, "r_pm_per_V": {"r41": -0.89, "r63": -0.85}, "electrons_parts_pm_per_V": {"r41": -0.06, "r63": -0.06}, "ions_parts_pm_per_V": {"r41": -0.82, "r63": -0.78}, "refractive_indices_for_light_polarised": {"across c": 1.805, "along c": 1.801}}, "ground_state": {"method": "r²SCAN", "program": "dft", "energy_above_hull_meV_per_atom": 83, "magnetic_order": "none"}, "notes_on_the_results": {"notes": ["The electrons' response keeps r²SCAN's own gap, which is about 5.2 eV on its k-mesh, though a mesh can miss the band edges. The cell is clamped, as above its acoustic resonances, so the part that a piezoelectric strain adds is left out.", "The product n³r is largest for about the same light and field as r.", "The ratio of n³r to the clamped permittivity along the field is largest for about the same light and field as r."]}, "run_times": {"this_property": ["r²SCAN DFPT Raman tensors and χ⁽²⁾ with their ground state (8 atoms, 4×4×4 k-mesh, 6×6×6 k-mesh for the density and further k-points of its own for the field's response): 12 s on 16 vCPUs (AMD EPYC).", "r²SCAN DFPT Γ-point phonons, permittivity and Born charges with their ground state (8 atoms, 128 k-points, further k-points of its own for the field's response): 22 s on 4 vCPUs (AMD EPYC).", "Together these used 4.7 vCPU-minutes."]}}